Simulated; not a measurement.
{"formula": "LaAg2Sn2", "space_group": "P4/nmm", "property": "Mössbauer parameters", "of": {"nucleus": "119Sn"}, "method": {"name": "r²SCAN", "program": "dft", "known_error": "In our tests its isomer shifts missed 27 measured ones by 0.12 mm/s on average, and its splittings were typically a quarter off, and too large for tin(II)."}, "notes": ["The parameters are for atoms at rest. Velocities are for the γ ray of 23.87 keV. The splitting has the sign of eQVzz, for the excited level's tabulated quadrupole moment Q of −132 mb (Stone, IAEA, INDC(NDS)-0833, 2021). A site's number counts its element's sites in the structure's order.", "The isomer shift is against CaSnO₃ or SnO₂, from the density at the nucleus by a straight line that is fitted to the measured shifts of 27 sites. How well it ranks similar crystals hasn't been tested.", "Spin–orbit coupling is left out, which can move the gradients at and beside Sn. In our tests it moved some heavy elements' by next to nothing, and Bi's in Bi₂Se₃ by over half."], "caution": "The crystal's structure or ground state is in some doubt; see the notes after the results.", "structure": {"origin_choice": 2, "cell": {"a": 4.59, "c": 11.695}, "sites": [["La", "2c", 0.25, 0.25, 0.2408], ["Ag", "2a", 0.75, 0.25, 0], ["Ag", "2c", 0.25, 0.25, 0.6395], ["Sn", "2b", 0.75, 0.25, 0.5], ["Sn", "2c", 0.25, 0.25, 0.8665]], "relaxed_in": "r²SCAN", "starting_structure": "a guess, made by putting other elements into another crystal's structure, and relaxing or resizing it with learned potentials"}, "values": {"sites": {"Sn1": {"isomer_shift_mm_per_s": 2.13, "quadrupole_splitting_mm_per_s": 1.36, "Vzz_1e21_V_per_m2": -16.4, "asymmetry": 0, "Vzz_axis": "along c"}, "Sn2": {"isomer_shift_mm_per_s": 1.74, "quadrupole_splitting_mm_per_s": -0.17, "Vzz_1e21_V_per_m2": 2.09, "asymmetry": 0, "Vzz_axis": "along c (towards a neighbouring Ag)"}}, "mean_isomer_shift_mm_per_s": 1.94}, "ground_state": {"method": "r²SCAN", "program": "dft", "energy_above_hull_meV_per_atom": 26, "magnetic_order": "none"}, "notes_on_the_results": {"notes": ["By Löwdin's projections, Sn1's valence shell holds 1.54 s and 2.94 p electrons, of which the p orbital along the axis of Vzz holds 1.18 electrons, and the two across it 0.88 each on average; Sn2's valence shell holds 1.47 s and 3.34 p electrons, of which the p orbital along the axis of Vzz holds 1.10 electrons, and the two across it 1.12 each on average. These counts move charge from anions to cations, so they compare only between sites with like neighbours, and to about 0.03 electron. In our tests such counts followed large changes of a gradient, but not always those of about 10%. In a few test crystals an s electron was worth about +3.6 mm/s of shift, and a p electron −0.4.", "The remaining notes are on the crystal's structure and ground state.", "Another structure of this formula, one built by analogy with a form of LaAg₂Ge₂, in space group I4/mmm, lies 26 meV per atom below the crystal."]}, "run_times": {"this_property": ["r²SCAN single point with electric field gradients, 2 runs (10 atoms): 13 s (768 k-points) and 15 s (1,620 k-points) on 16 vCPUs (Intel Xeon).", "r²SCAN single point (10 atoms, 384 k-points): 33 s on 4 vCPUs (Intel Xeon).", "Together these used 9.7 vCPU-minutes."]}}